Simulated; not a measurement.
{"step": "CCHCHCHO* + O* → CCHCHCO* + OH*", "face": "Ru(10-11)", "about": "Part of a network of reactions for the thermal atomic layer deposition of Ru on itself. The slab was cut from the crystal at rev-vdW-DF2's lattice (a = 2.711, c = 4.276 Å), and is 6.5 Å thick, with its lowest 50% of atoms held. In rev-vdW-DF2 its surface energy is 10% above that of the lowest face that was tried, (0001). In rev-vdW-DF2's tests of this slab with Cl, CO and an adatom, a finer k-mesh than the energies' moved an energy of adsorption by up to 0.02 eV (1.0%), a wider cell (where the site was the same) by 0.008 eV (0.4%), and more held layers by 0.09 eV (4.8%), where the percentages are of those energies' mean size.", "method": "Plane-wave PAW DFT in our DFT code. rev-vdW-DF2 made the structures and vibrations, from starts that learned potentials proposed, and r²SCAN+rVV10, optB88-vdW and RPBE are single points on those structures. optB88-vdW is close kin to rev-vdW-DF2, so their agreement shows little, and RPBE has no dispersion, so it binds large fragments too weakly. A star marks what is adsorbed. Each fragment is alone in its cell on a clean face, where a film that grows is crowded and rough. Energies are electronic, with no zero-point energy unless they say so. The slab is Ru56, with its lowest 28 atoms held, in a cell of 0.93 nm² by 22.5 Å, with a dipole correction. Its k-mesh is 2×2 shifted for structures and 3×3 for energies, which are extrapolated from a Gaussian smearing of 0.2 eV. Each energy had a search for lower electronic states. rev-vdW-DF2's also tested for a magnet, and the other methods have spin only where it found one. Wavenumbers are with the slab held still, so by the reduced mass the stretch of a bond to one of its atoms is too low, by up to about half where that atom is much the lighter. Reactants and products are each at their lowest found, and apart, from runs that aren't among those timed here. Atoms count as bonded within 1.22 times the sum of their covalent radii plus 0.1 Å, and hollows of different stacking aren't told apart.", "search": "The learned potential PET-MAD began 18 scans and 40 guesses with the bonds half made, and refined the lowest, which it also tried at 24 other places. Another learned potential climbed from 32 copies of the lowest tops. DFT tried 2 of the lowest paths, and a lower one may exist. Moves between sites and conformers are taken to be faster than the step. One calculator jumped between all these structures, which is the likely cause of any warning on its trajectory's energy.", "known_errors": ["Against 15 barriers of small molecules on Ru, Rh, Ir and NiAl, derived from measurements (three are those of functionals that match molecular beams, one of them RPBE), the mean absolute error was 0.41 eV (46% of the mean size) in rev-vdW-DF2, 0.50 (55%) in r²SCAN+rVV10, 0.35 (39%) in optB88-vdW and 0.16 (18%) in RPBE. On average rev-vdW-DF2 put the 7 from the gas 0.56 eV (77%) too low, the 5 splittings on the surface 0.29 eV (31%) too low and the 3 recombinations 0.28 eV (22%) too high. In rev-vdW-DF2, 29 differences between them of over 0.2 eV (0.87 on average) were 58% off, and 86% had the right sign. So rev-vdW-DF2 missed our pass mark (0.2 eV and 25%, with differences under 50% off and 85% right in sign). RPBE met it. Trends between faces are barely tested. No measured case had a halogen, a precursor or a large ligand, or was on Mo or a silicide.", "A random 162 steps were searched again on PET-MAD alone, about three times as hard and from another seed. In rev-vdW-DF2 its top was over 0.1 eV lower (about 14% of a typical barrier) in 24, and that much higher in 11. Only 10 of the lower ones were converged saddles that lead to the products, and those were at most 0.5 eV lower.", "As a test of the program alone, VASP made r²SCAN+rVV10 single points on the same structures for 1099 steps of smaller fragments without spin. Its barriers differed from our DFT code's by a mean 0.004 eV (0.6% of their mean size), and by at most 0.03."], "outcome": "The top is a saddle that was converged on DFT's forces, with a negative curvature along its mode. DFT relaxations from its two sides gave the structures before and after it. Those could stop at 0.05 eV/Å, so either may be a shelf and no true minimum.", "top_above_the_reactants_eV": {"rev-vdW-DF2": 1.46, "r²SCAN+rVV10": 1.51, "optB88-vdW": 1.53, "RPBE": 1.55, "range": "0.09 eV, 6% of their mean size (0.07 eV without RPBE)"}, "reaction_energy_eV": {"rev-vdW-DF2": 0.16, "r²SCAN+rVV10": 0.07, "optB88-vdW": 0.2, "RPBE": 0.23, "range": "0.16 eV, 97% of their mean size (0.13 eV without RPBE)", "signs": "agree"}, "rates": {"about": "By transition-state theory, at kT/h over the highest in free energy of the top and the two sides, with no tunnelling, diffusion or count of equivalent paths. Where two fragments meet, a constant is per site, and is to be multiplied by both coverages. The adsorbate's atoms vibrate harmonically on a rigid slab, with imaginary modes and those under 50 cm⁻¹ raised to that, which understates the entropy of what is loosely bound.", "°C": [200, 300, 400], "forward": {"rev-vdW-DF2_zero_point_change_to_the_top_eV": -0.16, "rev-vdW-DF2_prefactor_over_the_top_at_300_°C_per_s": "9.5e+12", "log10_rate_constant_per_s": {"rev-vdW-DF2": [-0.9, 1.6, 3.3], "r²SCAN+rVV10": [-1.4, 1.2, 3.0], "optB88-vdW": [-1.7, 1.0, 2.8], "RPBE": [-1.9, 0.8, 2.7], "range": [1.0, 0.8, 0.6], "range_without_RPBE": [0.8, 0.6, 0.5]}}, "backward": {"rev-vdW-DF2_zero_point_change_to_the_top_eV": -0.14, "rev-vdW-DF2_prefactor_over_the_top_at_300_°C_per_s": "6.3e+12", "log10_rate_constant_per_s": {"rev-vdW-DF2": [0.4, 2.6, 4.1], "r²SCAN+rVV10": [-1.0, 1.4, 3.1], "optB88-vdW": [0.1, 2.4, 3.9], "RPBE": [0.3, 2.5, 4.0], "range": [1.4, 1.2, 1.0], "range_without_RPBE": [1.4, 1.2, 1.0]}}}, "in_rev-vdW-DF2": {"apart": {"CCHCHCHO*": "C to 4 Ru; C to 1 Ru (×3); O to 2 Ru", "O*": "O to 3 Ru", "CCHCHCO*": "C to 4 Ru; C to 1 Ru (×2); C to 2 Ru; O to 2 Ru", "OH*": "O to 3 Ru"}, "along_the_path": {"before": {"eV_against_the_top_on_the_structures_mesh": -1.08, "parting_C6–H7_Å": 1.1, "forming_H7–O9_Å": 2.24, "bonded": "C to 4 Ru; C to 1 Ru (×3); O to 2 Ru; O to 3 Ru"}, "top": {"eV_against_the_top_on_the_structures_mesh": 0.0, "parting_C6–H7_Å": 1.46, "forming_H7–O9_Å": 1.31, "bonded": "C to 4 Ru; C to 1 Ru (×2); C to 2 Ru; H to 1 Ru; O to 2 Ru; O to 3 Ru"}, "after": {"eV_against_the_top_on_the_structures_mesh": -1.11, "parting_C6–H7_Å": 3.07, "forming_H7–O9_Å": 0.98, "bonded": "C to 4 Ru; C to 1 Ru (×2); C to 2 Ru; O to 2 Ru (×2)"}}, "at_the_top": {"bonds_to_the_slab_Å": {"C1–Ru(s)": [2.05, 2.1, 2.19, 2.23], "C2–Ru(s)": [2.29], "C4–Ru(s)": [2.26], "C6–Ru(s)": [2.2, 2.32], "H7–Ru(s)": [1.93], "O8–Ru(s)": [2.13, 2.17], "O9–Ru(s)": [2.04, 2.13, 2.19]}, "own_bonds_Å": {"C1–C2": 1.44, "C2–H3": 1.09, "C2–C4": 1.41, "C4–H5": 1.09, "C4–C6": 1.44, "C6–O8": 1.35}, "bader_charge_e": -1.83, "bader_charges_e": {"C1": -0.54, "C2": -0.06, "H3": 0.07, "C4": -0.08, "H5": 0.09, "C6": 0.27, "H7": 0.37, "O8": -1.03, "O9": -0.92}, "work_function_eV": {"clean": 5.2, "with_it": 4.68}, "d_band_centre_of_the_bonded_atoms_when_clean_eV": -1.38, "largest_move_of_a_slab_atom_Å": 0.17, "wavenumbers_cm-1": "1621i 192 211 234 276 282 306 340 376 382 418 474 486 562 704 794 858 994 1055 1070 1125 1189 1292 1335 1359 3046 3092", "structure_Å": "C1 0.00 0.00 0.90; C2 -0.71 -0.45 2.07; H3 -1.28 0.24 2.70; C4 -0.73 -1.84 2.31; H5 -1.33 -2.32 3.08; C6 0.19 -2.59 1.49; H7 1.53 -2.06 1.69; O8 0.14 -3.94 1.50; O9 2.75 -1.65 1.43; Ru(s) 1.24 1.19 -0.23; Ru(s) 1.22 -1.54 -0.14; Ru(s) -1.42 1.25 -0.01; Ru(s) -1.40 -1.53 0.17; Ru(s) 1.24 -4.33 -0.29; Ru(s) -1.45 -4.31 0.08; Ru(s) 3.52 -2.93 0.04; Ru(s) 3.51 -0.20 0.06"}}, "run_times": ["a search for a fragment's poses with the learned potential PET-MAD (64 atoms): 367 s on 16 vCPUs (AMD EPYC).", "a search for a step's saddles with the learned potential PET-MAD (65 atoms): 1,052 s on 16 vCPUs (Intel Xeon).", "rev-vdW-DF2 search for a saddle and its ends in our DFT code, with the learned potential PET-MAD choosing the steps (65 atoms): 722 s on 16 vCPUs (Intel Xeon).", "rev-vdW-DF2 relaxation of a slab in our DFT code (56 atoms): 27 s on 16 vCPUs (AMD EPYC).", "rev-vdW-DF2 single point on a slab in our DFT code, with a search for lower electronic states, 3 runs (56 to 65 atoms): 19 to 421 s each on 16 vCPUs (AMD EPYC, Intel Xeon).", "r²SCAN+rVV10 single point on a slab in our DFT code, with a search for lower electronic states, 2 runs (56 to 65 atoms): 134 to 469 s each on 16 vCPUs (AMD EPYC, Intel Xeon).", "optB88-vdW single point on a slab in our DFT code, with a search for lower electronic states, 2 runs (56 to 65 atoms): 45 to 72 s each on 16 vCPUs (AMD EPYC, Intel Xeon).", "RPBE single point on a slab in our DFT code, with a search for lower electronic states, 2 runs (56 to 65 atoms): 28 to 65 s each on 16 vCPUs (AMD EPYC, Intel Xeon).", "searches for saddles and their ends with a learned potential, and not DFT (65 atoms): 16 s on one shared H100.", "rev-vdW-DF2 force constants of an adsorbate by finite differences in our DFT code, 2 runs (65 atoms): 230 to 536 s each on 16 vCPUs (AMD EPYC)."]}